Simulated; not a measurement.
{"formula": "CuSO4", "space_group": "P2_1/m", "property": "refractive index and optical absorption", "method": {"name": "r²SCAN+rVV10 by independent particles, moved to HSE06's gap, without excitons, local fields, phonons or spin–orbit coupling", "program": "dft", "known_error": "We have no test on magnets, and in our tests on 54 other crystals with direct gaps over 1.2 eV, it missed the refractive index measured below the gap by 3% on average."}, "notes": ["The onsets share the error of HSE06's gap. In our tests on nine magnetic oxides of copper, HSE06's gap was always wider than the measured one, by 1.4 eV on average.", "The remaining notes are on the crystal's structure and ground state.", "Without a U, the gap in r²SCAN+rVV10 of a compound with moments on an open d shell can be several times too narrow.", "r²SCAN+rVV10 can choose the wrong magnetic order, or give one to a crystal that really has none."], "caution": "Some of these results are doubtful; see the notes after them.", "values": {"refractive_index_at_long_wavelengths": 1.73, "electronic_permittivity": 2.99, "refractive_index_at_589_nm": 1.77, "refractive_index_at_589_nm_by_polarisation": {"at 21° from c": 1.6, "along b": 1.84, "at 18° from a": 1.85}, "birefringence_at_long_wavelengths": 0.21, "birefringence_at_589_nm": 0.241, "abbe_number": 25, "onset_of_direct_absorption_at_1_per_μm_eV": 3.96, "onset_above_band_gap_eV": 0.02, "onset_of_direct_absorption_at_10_per_μm_eV": 3.97, "direct_absorption_at_589_nm_per_μm": 0, "efficiency_of_an_ideal_solar_cell_0.5_μm_thick_by_direct_absorption_percent": 0.0}, "measured": ["Measured on CuSO4 (chalcocyanite, Pnma): refractive index 1.733 (at 589 nm).", "Measured on CuSO4 (orthorhombic): refractive index 1.739 (single value listed).", "Measured on CuSO4 (hydrocyanite): refractive index 1.733 (at 589 nm, single value).", "Measured on CuSO4 (hydrocyanite): refractive index 1.733 (at 589 nm).", "Measured on CuSO4 (hydrocyanite, orthorhombic): refractive index 1.733 (at 589 nm, single value listed)."], "structure": {"cell": {"a": 4.704, "b": 6.708, "c": 4.658, "beta": 86.74}, "sites": [["Cu", "2a", 0, 0, 0], ["S", "2e", 0.3633, 0.25, 0.1871], ["O", "2e", 0.225, 0.25, 0.8918], ["O", "2e", 0.6716, 0.25, 0.1614], ["O", "4f", 0.2462, 0.0636, 0.3181]], "relaxed_in": "r²SCAN+rVV10", "starting_structure": "a calculated one from the Open Quantum Materials Database"}, "ground_state": {"method": "r²SCAN+rVV10", "program": "dft", "energy_above_hull_meV_per_atom": 103, "magnetic_order": "antiferromagnetic"}, "notes_on_the_results": {"notes": ["Every transition is moved up by 2.42 eV, which makes the least direct gap 3.96 eV, as in HSE06. The band gap in HSE06 is 3.94 eV, and without phonons nothing is absorbed between the two.", "The transition across r²SCAN+rVV10's least direct gap is forbidden or nearly so: its Kane energy 2|p|²/m is under 0.01 eV. No transition at that point up to 3.0 eV higher has a mean Kane energy of 1 eV. But absorption is strong just above that gap, so the transition across the least direct gap doesn't describe the edge.", "The polarisations' onsets lie close together: their spread, from where one reaches 1 per μm to where all do, is 0.02 eV.", "Up to 11 eV, the mean ε₂, smoothed by 0.1 eV, has 6 peaks, of which the lowest in energy and the most prominent are 2.0 at 4.1 eV, 3.4 at 5.3 eV, 1.8 at 6.2 eV and 0.75 at 8.6 eV.", "The shift exceeds the gap that it corrects, so the strength of the absorption near the edge is uncertain. Where that absorption is strong, the index is uncertain too, even at long wavelengths. In a magnet one shift for all transitions is crude, and those within an ion's own shell, which colour many such crystals, are missing. Local fields would lower the index and the absorption most for light polarised perpendicular to its layers. In our tests on four layered semiconductors, that index less the one within the layers was 0.2 to 0.6 too high, so a large birefringence may be half the real one, and a small one many times too small or of the wrong sign.", "The remaining notes are on the crystal's structure and ground state.", "The crystal lies 103 meV per atom above another structure of this formula, a measured one (COD 9009830) in space group Pnma."]}, "run_times": {"this_property": ["HSE06 single point with band energies (24 atoms, 30 k-points, bands at 9 k-points, spin-polarised): 53 s on 16 vCPUs (AMD EPYC).", "r²SCAN+rVV10 single point with independent-particle optics (24 atoms, 128 k-points, 164 bands, k·p interpolation between the k-points, spin-polarised): 55 s on 16 vCPUs (AMD EPYC).", "r²SCAN+rVV10 single point with independent-particle optics (24 atoms, 128 k-points, 1 k-point for the optics, 34 empty bands, spin-polarised): 38 s on 16 vCPUs (AMD EPYC).", "Together these used 39 vCPU-minutes."]}}